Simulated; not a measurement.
{"title": "The resistivity that dilute Zr adds to TiSi2", "method": "Plane-wave PAW DFT in our DFT code, at 570 eV with a Fermi–Dirac smearing of 0.1 eV. In a small cell of 96 sites, r²SCAN relaxed each defect from one or more shaken starts with no symmetry, and the lowest end was searched for lower electronic and magnetic states in each functional but LAK, which is run without spin, and only where r²SCAN finds no moment. A moment that gains under 0.01 eV is dropped. That form, and up to two within 0.2 eV of it, were then relaxed with their symmetry held in a large cell of 192 sites at the crystal's own lattice, which chose between them. The resistivity is that of a lone defect in the infinite metal, to all orders in the large cell's self-consistent potential (on 3×3×3 k-points), and is averaged over its equivalent sites and orientations. One at.% is one defect for each 100 of the crystal's atoms. PBEsol, RPBE and LAK take the same structure, scaled to their own volume of the crystal. It's the cold, dilute limit, with no phonons, clusters or Kondo effect, and with no spin–orbit coupling unless that is named.", "our tests": "In our r²SCAN tests on about ten symmetric defects in six good metals, a denser mesh or a smearing of 0.04 eV changed the resistivity by at most 2%, and a cell of half the size by at most 4% (or 5% for one very weak scatterer). On 28 impurities' places, about twice as many fresh starts of the same kinds found nothing lower by more than about 0.01 eV, but other kinds of start often did. The functionals' spread is no bound on the error. Where H, B, C, N, O, F, P, S, Cl or Ar stands for a host atom, it was also searched from farther off that site. That found a lower form or pair at about one site in five, as their records say. Other guests had that search only in a few roomy hosts. About 600 of the searched sites also had a wider search in VASP, which led to a still lower form or pair at about 4% of them, so some of the rest probably have one too.", "lab check": "This method passed its lab check on elemental metals. The main method differed from the measured residual resistivities of 67 solutes and vacancies, in 12 elemental metals, by 30% on average, where our limit for passing is 35%. The 6 vacancies were off by a factor of 1.6 on average (5 too high), and the 12 solutes in cobalt by a factor of 1.6 on average (11 too low). The worst was a magnetic solute, too low by a factor of 4.9 in r²SCAN, but within a quarter in three other functionals. The main method differed from 6 less certain values, among them Ru's only two, by a factor of 2.3 on average. We found no measurement for Rh, Ir or a compound.", "host": {"formula": "TiSi2", "structure": "C54", "space group": "Fddd (70)", "a, b and c in r²SCAN, Å": [4.779, 8.229, 8.523]}, "defects": [{"defect": "Zr on the Ti site", "the added resistivity in the dilute limit, in µΩ·cm per at.%, as a mean over directions": {"r²SCAN": 0.507, "PBEsol": 0.484, "RPBE": 0.508, "LAK": 0.515}, "the methods' range, as % of their mean": 6, "that resistivity along each axis, in r²SCAN": {"a": 0.487, "b": 0.418, "c": 0.616}, "that resistivity from the small cell, in r²SCAN": {"relaxed": 0.452, "with the host's atoms left on their sites": 0.095}, "the relaxed defect, in r²SCAN": {"nearest atoms' distances from it, Å (and those of their sites in the perfect crystal)": ["4 Si at 2.62 (2.55)", "4 Si at 2.80 (2.74)", "2 Si at 2.84 (2.78)", "4 Ti at 3.19 (3.19)"], "largest move of a host atom, Å": 0.08, "swelling of the crystal at a fixed number of sites, Å³, from the stress": 8.5, "Bader charge, e": 1.3, "host atoms' median Bader charges, e": {"Ti": 1.25, "Si": -0.63}}, "search": {"starts": 1}}, {"defect": "Zr on the Si site", "the added resistivity in the dilute limit, in µΩ·cm per at.%, as a mean over directions": {"r²SCAN": 33.4, "PBEsol": 33.8, "RPBE": 33.4, "LAK": 32.7}, "the methods' range, as % of their mean": 3, "that resistivity along each axis, in r²SCAN": {"a": 31.4, "b": 34.3, "c": 34.5}, "that resistivity from the small cell, in r²SCAN": {"relaxed": 33.2, "with the host's atoms left on their sites": 30.8}, "the relaxed defect, in r²SCAN": {"nearest atoms' distances from it, Å (and those of their sites in the perfect crystal)": ["2 Ti at 2.68 (2.53)", "2 Si at 2.69 (2.53)", "1 Si at 2.79 (2.72)", "2 Si at 2.79 (2.76)", "2 Ti at 2.84 (2.76)", "1 Ti at 2.86 (2.73)", "2 Si at 3.08 (3.16)", "2 Si at 3.16 (3.23)"], "largest move of a host atom, Å": 0.16, "swelling of the crystal at a fixed number of sites, Å³, from the stress": 12.9, "Bader charge, e": 1.01, "host atoms' median Bader charges, e": {"Ti": 1.25, "Si": -0.62}}, "search": {"starts": 1}, "doubts": ["Some of these results are doubtful; see the notes after them."], "notes_on_the_results": {"doubts": ["In r²SCAN it lies 0.2 eV above two separate defects, Zr on the Ti site and Ti on the Si site, so it's probably only metastable against parting into those."]}}], "where it sits": {"about": "Each place's energy over the lowest one's, in eV, with any host atom that it replaces returned to the crystal. Vibrations are left out, and this doesn't say how much dissolves. The energies depend on the host's chemical potentials, and are given at the two outer bounds, where one of its own point defects costs nothing. A compound that forms a second phase first can stop an eV or more short of either. A functional is left out if those defects lack it, or if in it they would form by themselves. A place that is lowest at both bounds is lowest at any composition, and otherwise these don't settle it.", "at the bound that is rich in Ti": {"on the Ti site": {"r²SCAN": 0.0, "PBEsol": 0.0, "RPBE": 0.0}, "on the Si site": {"r²SCAN": 0.24, "PBEsol": 0.21, "RPBE": 0.29}}, "at the bound that is rich in Si": {"on the Ti site": {"r²SCAN": 0.0, "PBEsol": 0.0, "RPBE": 0.0}, "on the Si site": {"r²SCAN": 5.73, "PBEsol": 5.5, "RPBE": 5.33}}, "halfway between those": {"on the Ti site": {"r²SCAN": 0.0, "PBEsol": 0.0, "RPBE": 0.0}, "on the Si site": {"r²SCAN": 2.98, "PBEsol": 2.85, "RPBE": 2.81}}}, "series": ["The resistivity of Zr in place of an atom in conductors for wiring", "The resistivity of foreign atoms on the Ti site of TiSi2", "The resistivity of foreign atoms on the Si site of TiSi2"], "structures, in r²SCAN": {"crystal": {"primitive vectors, Å": [[2.3894, 4.1146, 0.0], [-2.3894, 4.1146, 0.0], [2.3894, 0.0, 4.2614]], "atoms, Å": ["Ti 1.1947 6.172 2.1307", "Ti 0 4.1146 0", "Si 1.1947 0.7206 2.1307", "Si 1.1947 3.394 2.1307", "Si 0 1.3367 0", "Si 0 6.8926 0"], "supercell, in primitive vectors": [[2, 0, 2], [-4, 2, 2], [2, -4, -2]]}, "Zr on the Ti site": {"place in the crystal, Å": [1.195, 6.172, 2.131], "nearest atoms, from there": ["Zr 0 0 0", "Si 1.234 -0.754 -2.188", "Si -1.234 0.754 -2.188", "Si 1.234 0.754 2.188", "Si -1.234 -0.754 2.188", "Si 2.441 -1.364 0.001", "Si 2.441 1.364 -0.001", "Si -2.441 -1.364 -0.001", "Si -2.441 1.364 0.001", "Si 0 2.843 0", "Si 0 -2.843 0", "Ti 1.195 2.057 -2.132", "Ti -1.195 -2.057 -2.132", "Ti 1.195 -2.057 2.132", "Ti -1.195 2.057 2.132", "Si -1.205 3.403 -2.131", "Si 1.205 3.403 2.131", "Si -1.205 -3.403 2.131", "Si 1.205 -3.403 -2.131", "Si -3.594 -0.712 -2.135", "Si -3.594 0.712 2.135", "Si 3.594 0.712 -2.135", "Si 3.594 -0.712 2.135", "Si -0.004 -1.338 -4.275", "Si 0.004 1.338 -4.275", "Si 0.004 -1.338 4.275", "Si -0.004 1.338 4.275"]}, "Zr on the Si site": {"place in the crystal, Å": [1.195, 0.721, 2.131], "nearest atoms, from there": ["Zr 0 -0.05 0", "Si -1.271 0.674 -2.257", "Si 1.271 0.674 2.257", "Ti -1.256 -0.742 2.262", "Ti 1.256 -0.742 -2.262", "Si 0 2.744 0", "Si 2.406 -1.462 -0.061", "Si -2.406 -1.462 0.061", "Ti 2.465 1.37 0.019", "Ti -2.465 1.37 -0.019", "Ti 0 -2.906 0", "Si -1.144 -1.997 -2.096", "Si 1.144 -1.997 2.096", "Si -1.172 1.987 2.116", "Si 1.172 1.987 -2.116", "Ti -1.202 3.395 -2.142", "Ti 1.202 3.395 2.142", "Ti 3.584 -0.723 2.127", "Ti -3.584 -0.723 -2.127", "Si -3.606 0.605 2.153", "Si 3.606 0.605 -2.153", "Si -1.217 -3.529 2.157", "Si 1.217 -3.529 -2.157", "Ti -0.009 1.354 4.31", "Ti 0.009 1.354 -4.31", "Si 0.013 -1.436 4.305", "Si -0.013 -1.436 -4.305"]}}, "run_times": ["r²SCAN relaxation of the perfect crystal in our DFT code (6 atoms): 26 s on 8 vCPUs (AMD EPYC).", "r²SCAN relaxations from several starts, without symmetry, in our DFT code, 2 runs (96 atoms): 442 to 662 s each on 16 vCPUs (AMD EPYC, Intel Xeon).", "r²SCAN search for lower electronic states in our DFT code, 2 runs (96 atoms): 408 to 644 s each on 16 vCPUs (AMD EPYC, Intel Xeon).", "PBEsol stresses of the perfect crystal, for its volume, in our DFT code (6 atoms): 46 s on 8 vCPUs (AMD EPYC).", "PBEsol search for lower electronic states in our DFT code, 2 runs (96 atoms): 182 to 211 s each on 16 vCPUs (AMD EPYC).", "RPBE stresses of the perfect crystal, for its volume, in our DFT code (6 atoms): 32 s on 8 vCPUs (AMD EPYC).", "RPBE search for lower electronic states in our DFT code, 2 runs (96 atoms): 295 to 538 s each on 16 vCPUs (Intel Xeon).", "r²SCAN relaxation in our DFT code, 2 runs (192 atoms): 426 to 538 s each on 16 vCPUs (AMD EPYC 9755, Intel Xeon 6975P-C).", "r²SCAN residual resistivity in our DFT code, 6 runs (96 to 192 atoms): 116 to 598 s each on 16 vCPUs (AMD EPYC, Intel Xeon, Intel Xeon 6975P-C).", "PBEsol residual resistivity in our DFT code, 2 runs (192 atoms): 434 to 521 s each on 16 vCPUs (Intel Xeon, Intel Xeon 6975P-C).", "RPBE residual resistivity in our DFT code, 2 runs (192 atoms): 465 to 493 s each on 16 vCPUs (Intel Xeon 6975P-C).", "LAK stresses of the perfect crystal, for its volume, in our DFT code (6 atoms): 49 s on 8 vCPUs (AMD EPYC).", "LAK residual resistivity in our DFT code, 2 runs (192 atoms): 273 to 596 s each on 16 vCPUs (AMD EPYC 9R45, Intel Xeon).", "r²SCAN single point on the perfect supercell in our DFT code, 2 runs (96 to 192 atoms): 23 to 41 s each on 16 vCPUs (AMD EPYC).", "PBEsol single point on the perfect supercell in our DFT code (192 atoms): 27 s on 16 vCPUs (AMD EPYC).", "RPBE single point on the perfect supercell in our DFT code (192 atoms): 26 s on 16 vCPUs (AMD EPYC).", "r²SCAN stresses of the perfect crystal, for its volume, in our DFT code (6 atoms): 47 s on 8 vCPUs (AMD EPYC)."]}